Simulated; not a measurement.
{"formula": "PdSe2", "space_group": "Pbca", "property": "the gap, split-off energies, and Rashba and valley splittings of an insulator", "method": {"name": "a study of the band edges with spin–orbit coupling, starting from the crystal as relaxed in r²SCAN", "program": "dft", "settings": {"functional": "r2SCAN"}, "run_in": "r²SCAN with spin–orbit coupling", "as_run": ["The DFT code calculated the crystal again in r²SCAN with spin–orbit coupling, self-consistently and with no atom moved."], "in_general": "The DFT code finds the band edges self-consistently with spin–orbit coupling, on the ground state's structure. A Rashba or other linear coefficient is half the slope at which the spins' branches part, from where time reversal joins them. In r²SCAN, split-off energies lie typically 5% under the measurements in Carrier and Wei (arXiv:cond-mat/0403409). One giant Rashba splitting matches Sakano's photoemission (arXiv:1205.3005). The gaps are too narrow. The DFT code gives the levels and spins. Our own scripts take their differences and slopes, and take the crystal field out of a split-off energy by Hopfield's model."}, "notes": ["The DFT code calculated the crystal again in r²SCAN with spin–orbit coupling, self-consistently and with no atom moved.", "The crystal has an inversion, which with time reversal keeps every level twofold, so no band's spins are split."], "values": {"band_gap_with_spin–orbit_coupling_in_r²SCAN_in_eV": 0.36, "split-off_energy_of_the_valence_edge_in_r²SCAN_in_eV": null, "spin_splitting_at_the_valence_edge_in_r²SCAN_in_meV": 0, "linear_coefficient_of_the_valence_edge's_spin_splitting_in_r²SCAN_in_eV_Å": 0, "share_of_Rashba's_pattern_in_the_valence_edge's_spins_in_r²SCAN_in_%": 0, "share_of_the_valence_edge's_spins_on_one_axis_in_r²SCAN_in_%": null, "overall_share_of_the_valence_edge's_spins_on_one_axis_in_r²SCAN_in_%": null, "split-off_energy_of_the_conduction_edge_in_r²SCAN_in_eV": null, "spin_splitting_at_the_conduction_edge_in_r²SCAN_in_meV": 0, "linear_coefficient_of_the_conduction_edge's_spin_splitting_in_r²SCAN_in_eV_Å": 0, "share_of_Rashba's_pattern_in_the_conduction_edge's_spins_in_r²SCAN_in_%": 0, "share_of_the_conduction_edge's_spins_on_one_axis_in_r²SCAN_in_%": null, "overall_share_of_the_conduction_edge's_spins_on_one_axis_in_r²SCAN_in_%": null, "valley_splitting_of_the_valence_edge_in_r²SCAN_in_meV": 0}, "structure": {"cell": {"a": 5.763, "b": 5.905, "c": 8.142}, "sites": [["Pd", "4a", 0, 0, 0], ["Se", "8c", 0.1113, 0.119, 0.4111]], "relaxed_in": "r²SCAN", "starting_structure": "a measured one from the Crystallography Open Database"}, "notes_on_the_results": {"notes": ["Band gap with the coupling: 0.36 eV, indirect, from Γ to a point near k = (0.35, 0.44, 0), against 0.36 eV without it. Here k is in the reciprocal axes of the conventional cell.", "Without the coupling, neither edge is a threefold level that lies clear of the other bands, so no split-off energy is given."]}, "run_times": {"this_calculation": ["r²SCAN+SOC single point with band energies (12 atoms, 72 k-points, with a search for the band edges over many further k-points): 11 min on 16 vCPUs (Intel Xeon)."]}}